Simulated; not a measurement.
{"formula": "K3Cd4F12", "space_group": "Im-3", "property": "Bader charges", "method": {"name": "r²SCAN, with Bader's analysis of the density", "program": "our DFT code", "known_error": "In our tests on over 100 crystals, our DFT code's and VASP's mean charges of an element differed by 0.01 e in the median, and by about 0.3 e at most, in perchlorates, where our DFT code's match a calculation with all the electrons."}, "notes": ["A Bader charge is not an oxidation state: in a salt it's usually smaller, and in an alloy it also counts how the atoms share the space.", "Our own script averages the atoms' charges, and gives any maximum of the density on a bond between two like atoms of a non-metal or metalloid to those atoms.", "Electrons between the atoms, as in an electride, count as an atom's unless the density has a maximum there."], "caution": "The crystal's structure or ground state is in some doubt; see the notes after the results.", "values": {"mean_charges_e": {"K": 0.91, "Cd": 1.56, "F": -0.75}, "mean_basin_volumes_Å3": {"K": 19.3, "Cd": 13.8, "F": 15.8}}, "structure": {"cell": {"a": 8.621}, "sites": [["K", "6b", 0, 0.5, 0.5], ["Cd", "8c", 0.25, 0.25, 0.25], ["F", "24g", 0, 0.2346, 0.2872]], "relaxed_in": "r²SCAN", "starting_structure": "a calculated one from the Alexandria database"}, "ground_state": {"method": "r²SCAN", "program": "our DFT code", "energy_above_hull_meV_per_atom": 16, "magnetic_order": "none"}, "notes_on_the_results": {"notes": ["The basins leave out 6% of the cell, where the density is under 0.001 electrons per bohr³.", "The remaining notes are on the crystal's structure and ground state.", "By the formula's charges, its anions' p bands have holes, which r²SCAN tends to spread too far. A real crystal would probably trap those, on single anions or between two, and so have a gap."]}, "run_times": {"this_property": ["Our DFT code, r²SCAN single point with Bader charges (19 atoms, 256 k-points): 32 s on 4 vCPUs (Intel Xeon)."]}}